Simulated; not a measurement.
{"formula": "Ba3Hf2O7", "space_group": "I4/mmm", "property": "Bader charges", "method": {"name": "r²SCAN, with Bader's analysis of the density", "program": "our DFT code", "known_error": "In our tests on over 100 crystals, our DFT code's and VASP's mean charges of an element differed by 0.01 e in the median, and by about 0.3 e at most, in perchlorates, where our DFT code's match a calculation with all the electrons."}, "notes": ["A Bader charge is not an oxidation state: in a salt it's usually smaller, and in an alloy it also counts how the atoms share the space.", "Our own script averages the atoms' charges, and gives any maximum of the density on a bond between two like atoms of a non-metal or metalloid to those atoms.", "The values leave out spin–orbit coupling.", "The remaining notes are on the crystal's structure and ground state.", "The gap in r²SCAN is typically 20 to 30% too narrow, by our tests."], "structure": {"cell": {"a": 4.174, "c": 21.812}, "sites": [["Ba", "2a", 0, 0, 0], ["Ba", "4e", 0, 0, 0.1861], ["Hf", "4e", 0, 0, 0.4032], ["O", "2b", 0, 0, 0.5], ["O", "4e", 0, 0, 0.3078], ["O", "8g", 0, 0.5, 0.0958]], "relaxed_in": "r²SCAN", "starting_structure": "a calculated one from the Materials Project"}, "values": {"mean_charges_e": {"Ba": 1.55, "Hf": 2.66, "O": -1.43}, "mean_basin_volumes_Å3": {"Ba": 23.4, "Hf": 9.8, "O": 14.3}}, "ground_state": {"method": "r²SCAN", "program": "our DFT code", "energy_above_hull_meV_per_atom": 0, "magnetic_order": "none"}, "run_times": {"this_property": ["Our DFT code, r²SCAN single point with Bader charges (12 atoms, 243 k-points): 11 s on 4 vCPUs (AMD EPYC)."]}}